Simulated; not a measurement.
{"formula": "BaZnSe2", "space_group": "Pmc2_1", "property": "relaxed structure and formation energy", "method": {"name": "r²SCAN+rVV10", "program": "dft"}, "notes": ["A learned potential took the relaxation's first steps, and DFT finished it. No distortion of lower symmetry was looked for, except any that an order of spins or orbitals brings, so the crystal may be unstable against one.", "The hull is built from a list of measured and predicted phases of these elements, in the same method. Most of those were relaxed by a learned potential and then loosely by DFT, which in a few left the potential's cell as it was.", "A label such as Ba1 counts that element's sites, in the structure's order.", "The formation energy is relative to bcc Ba, hcp Zn and trigonal Se.", "Our list of phases has no other structure of this formula, so none was compared.", "The gap in r²SCAN+rVV10 is typically 20 to 30% too narrow, by our tests."], "structure": {"cell": {"a": 4.268, "b": 14.459, "c": 7.458}, "sites": [["Ba", "2a", 0, 0.0986, 0], ["Ba", "2a", 0, 0.3903, 0.2719], ["Zn", "2b", 0.5, 0.1814, 0.5204], ["Zn", "2b", 0.5, 0.3855, 0.7269], ["Se", "2a", 0, 0.2925, 0.7023], ["Se", "2b", 0.5, 0.0479, 0.6883], ["Se", "2b", 0.5, 0.2268, 0.2229], ["Se", "2b", 0.5, 0.4842, -0.0015]], "relaxed_in": "r²SCAN+rVV10", "before_relaxation": {"source": "a guess, made by putting other elements into another crystal's structure, and relaxing or resizing it with learned potentials", "space_group": "Pmc2_1", "cell": {"a": 4.285, "b": 14.574, "c": 7.489}, "sites": [["Ba", "2a", 0, 0.1014, 0], ["Ba", "2a", 0, 0.3906, 0.285], ["Zn", "2b", 0.5, 0.1773, 0.5209], ["Zn", "2b", 0.5, 0.3835, 0.743], ["Se", "2a", 0, 0.292, 0.7068], ["Se", "2b", 0.5, 0.0456, 0.6908], ["Se", "2b", 0.5, 0.2272, 0.2277], ["Se", "2b", 0.5, 0.4838, 0.0103]]}}, "values": {"formation_energy_eV_per_atom": -1.53, "energy_above_hull_meV_per_atom": 94, "cohesive_energy_eV_per_atom": 3.86, "band_gap_eV": 1.51, "gap_is_direct": true, "least_direct_gap_eV": 1.51, "density_g_per_cm3": 5.2, "volume_Å3_per_atom": 28.76, "magnetic_order": "none", "dimensions_of_bonding": 3, "is_polar": true, "nearest_neighbours_Å": {"Zn–Se": 2.3, "Ba–Se": 3.21}, "neighbours": {"Ba1": "7 Se at 3.24 to 3.58 Å", "Ba2": "7 Se at 3.21 to 3.51 Å", "Zn1": "4 Se (1 at 2.30, 1 at 2.31 and 2 at 3.00 Å, the nearest two 139° apart) [ZnSe₄, with angles of 91, 102, 106 and 139°]", "Zn2": "4 Se (1 at 2.48, 2 at 2.53 and 1 at 2.54 Å) [ZnSe₄ tetrahedron, angles 97 to 115°]", "Se1": "4 Zn (2 at 2.53 and 2 at 3.00 Å, the nearest two 115° apart) and 2 Ba at 3.51 and 3.58 Å", "Se2 and Se3": "1 Zn at 2.30 to 2.31 Å and 4 Ba at 3.21 to 3.32 Å", "Se4": "2 Zn at 2.48 and 2.54 Å (167° apart) and 4 Ba (2 at 3.25 and 2 at 3.27 Å)"}, "shortest_distances_of_other_pairs_Å": {"Zn–Zn": 3.33, "Ba–Zn": 3.9}, "lowest_mixture_of_other_formulas": [{"formula": "Ba2ZnSe3", "space_group": "Pnma", "share_of_atoms": 0.75, "formation_energy_eV_per_atom": -1.89, "structure_is_from": "the Materials Project"}, {"formula": "ZnSe", "space_group": "F-43m", "share_of_atoms": 0.25, "formation_energy_eV_per_atom": -0.828, "structure_is_from": "the Materials Project"}], "energy_above_that_mixture_meV_per_atom": 94}, "notes_on_the_results": {"notes": ["Through its 7 Se, Ba1 shares faces with 2 Ba, edges with 3 Ba and 2 Zn, and corners with 7 Ba and 6 Zn. Through its 7 Se, Ba2 shares faces with 2 Ba, edges with 3 Ba and 6 Zn, and corners with 7 Ba and 2 Zn. Through its 4 Se, Zn1 shares edges with 4 Ba and 1 Zn, and corners with 4 Ba and 4 Zn (Zn–Se–Zn 91 to 157°). Through its 4 Se, Zn2 shares edges with 4 Ba and 1 Zn, and corners with 4 Ba and 6 Zn (Zn–Se–Zn 115 to 167°).", "The relaxed crystal is itself among the listed phases, one built by analogy with a form of BaHgSe₂.", "No moments survive from a start with parallel spins.", "The band gap is direct, at Γ."], "on_the_method": {"known_error": "On compounds with a large volume per atom in our tests, it missed measured formation enthalpies by 0.06 eV per atom and volumes by 1.7% on average. Its competing phases and elements may have used any of our builds. Put on one zero, their energies agreed within 0.13 meV per atom in nine of ten, but about one magnetic run in fifty ended in another state."}}, "run_times": {"relaxation_and_ground_state": ["The learned potential PET-MAD, first guess at the structure, which DFT may not use (16 atoms): 13 s on 4 vCPUs (AMD EPYC).", "r²SCAN+rVV10 single point (16 atoms, 24 k-points, spin-polarised): 23 s on 4 vCPUs (AMD EPYC).", "r²SCAN+rVV10 single point (16 atoms, 84 k-points): 15 s on 16 vCPUs (AMD EPYC).", "r²SCAN+rVV10 relaxation (16 atoms, 24 k-points, 7 steps): 16 s on 16 vCPUs (AMD EPYC).", "r²SCAN+rVV10 single point with band energies (16 atoms, 24 k-points, bands at 44 k-points): 15 s on 16 vCPUs (Intel Xeon).", "r²SCAN+rVV10 single point with band energies (16 atoms, 24 k-points, bands at 4 k-points): 15 s on 4 vCPUs (AMD EPYC).", "Together these used 16 vCPU-minutes."]}}